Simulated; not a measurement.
{"formula": "KMnScS3", "space_group": "Cmcm", "property": "magnetocrystalline anisotropy and orbital moments", "method": {"name": "r²SCAN with spin–orbit coupling, in the projected form, by second variation", "program": "dft", "known_error": "On insulators with first-row d³ or high-spin d⁵ ions in our tests, it missed the measured anisotropy by up to 0.35 meV per magnetic atom. On eight of those in the DFT code, second variation missed by up to 0.13 meV, which was half of that crystal's measured value, and gave the wrong sign for one with a tiny anisotropy. r²SCAN has no unique form for spins that can tilt. On 60 random magnets with small cells, in the DFT code but with older PAW data and coarser k-meshes, the spin–orbit part in its multicollinear form, which we trust less, differed from the projected form's by a median of 21%, and had the other sign for 6. In the projected form, second variation came within 10% of self-consistent runs for 56 of the 58 of those that had both."}, "notes": ["In the calculated order, spins are opposed in all of the Mn–Mn pairs at 3.84 Å and in none at 5.19 Å. The real crystal's pattern can be another.", "The anisotropy is for 0 K, and includes the dipolar energy. We haven't tested the orbital moments against measurements.", "An element's sites are numbered as they come in the structure.", "The remaining notes are on the crystal's structure and ground state.", "r²SCAN can choose the wrong magnetic order, or give one to a crystal that really has none."], "caution": "Some of these results are doubtful; see the notes after them.", "structure": {"cell": {"a": 3.839, "b": 14.19, "c": 10.159}, "sites": [["K", "4c", 0, 0.2587, 0.25], ["Mn", "4c", 0, 0.5376, 0.25], ["Sc", "4a", 0, 0, 0], ["S", "4c", 0, 0.9401, 0.25], ["S", "8f", 0, 0.3804, 0.5524]], "relaxed_in": "r²SCAN", "starting_structure": "a calculated one from the Alexandria database"}, "values": {"anisotropy_constant_MJ_per_m3": 0.064, "anisotropy_energy_meV_per_magnetic_atom": 0.056, "easy_axis": "[0.13 1 0]", "hard_axis": "[1 −0.01 0]", "direction_is_clear_of_the_known_error": false, "orbital_moments_μB": {"spins along [0.13 1 0]": {"Mn": 0.007}, "spins along c": {"Mn": 0.005}}}, "ground_state": {"method": "r²SCAN", "program": "dft", "energy_above_hull_meV_per_atom": 24, "magnetic_order": "antiferromagnetic"}, "notes_on_the_results": {"notes": ["Spin–orbit coupling is added to the collinear state by second variation. In r²SCAN the spin moments within atomic spheres are Mn ±3.90, S2 ±0.04 μB. Without spin–orbit coupling, and on a rough k-mesh, the gap is about 1.8 eV.", "The easiest direction comes out as [0.13 1 0]. Spins along c cost 0.056 meV per magnetic atom more, and along [1 −0.01 0], the hardest, 0.061. The barrier between the first two is K = 0.064 MJ/m³. In our tests on insulators semilocal functionals have missed by as much as this K, so which direction is easiest is in some doubt. The order has less symmetry than the crystal, and this is for the domain whose spins are reversed by the shortest step along [1 −1 0] and kept by that along [110].", "In meV per magnetic atom, the energy along c less that along [0.13 1 0] is made of +0.068 from spin–orbit coupling in second variation and −0.012 from the dipolar fields between the atoms (without a sample's shape). Half the change in each element's spin–orbit energy is K +0.000, Mn +0.037, Sc −0.005, S +0.035. That splits what two elements cause together equally between them, and would add up to the first part if second order were exact.", "Orbital moments are means over a site's atoms, projected on orthogonalised (Löwdin) atomic orbitals, in second variation, and positive where parallel to the atom's spin.", "The dipolar part is summed over the spin density of the run without spin–orbit coupling. It leaves out each atom's field on itself, taking an atom to be all the points that lie nearest to it. With touching spheres as the atoms, it would be −0.008 meV per magnetic atom, in place of −0.012.", "In its projected form, r²SCAN sees the spin density only along the direction that is being tested, so a tilt of the spins away from that direction has no exchange field.", "The finest k-mesh has 160 points, with a smearing of 0.05 eV. The directions are compared by their free energies at that smearing. The PAW data and the cutoff, of 528 eV, are the defaults of the DFT code.", "The remaining notes are on the crystal's structure and ground state.", "Without a U, the gap in r²SCAN of a compound with moments on an open d shell can be several times too narrow."]}, "run_times": {"this_property": ["r²SCAN single point (24 atoms, 20 k-points, spin-polarised): 29 s on 8 vCPUs (Intel Xeon).", "NumPy and SciPy, dipolar sum over the spin density: 46 s on 8 vCPUs (Intel Xeon).", "r²SCAN single point with force-theorem magnetic anisotropy, continued from the converged state, 2 runs (24 atoms, 20 k-points, spin-polarised): 90 s and 5.1 min (160-point k-mesh for the non-self-consistent bands) on 8 vCPUs (Intel Xeon).", "Together these used 63 vCPU-minutes."]}}